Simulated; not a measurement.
{"formula": "WBe22", "space_group": "Fd-3m", "property": "electric field gradients and quadrupole couplings", "method": {"name": "r²SCAN", "program": "dft", "known_error": "In our tests on 74 crystals, 83 quadrupole couplings of various elements lay typically 10% from the measured ones, and within 25% four times in five, though small ones can be far off."}, "notes": ["The gradients are for atoms at rest. Vzz is the tensor's principal value of largest size. A coupling is the size of eQVzz/h, for the isotope's tabulated quadrupole moment Q (Stone, IAEA, INDC(NDS)-0833, 2021). A site's number counts its element's sites in the structure's order.", "Spin–orbit coupling is left out, which can move the gradients at and beside W. In our tests it moved some heavy elements' by next to nothing, and Bi's in Bi₂Se₃ by over half."], "caution": "Some of these results are doubtful; see the notes after them.", "values": {"sites": {"W": {"Vzz_1e21_V_per_m2": 0.0}, "Be1": {"Vzz_1e21_V_per_m2": -0.72, "asymmetry": 0.0, "Vzz_axis": "along ⟨111⟩ (towards a neighbouring W)", "isotope": "9Be", "quadrupole_coupling_size_MHz": 0.916, "highest_NQR_line_MHz": 0.458}, "Be2": {"Vzz_1e21_V_per_m2": -0.3, "asymmetry": 0.0, "Vzz_axis": "along ⟨111⟩", "isotope": "9Be", "quadrupole_coupling_size_MHz": 0.386, "highest_NQR_line_MHz": 0.193}, "Be3": {"Vzz_1e21_V_per_m2": -0.17, "asymmetry": 0.95, "Vzz_axis": "along ⟨110⟩ (towards a neighbouring Be)", "isotope": "9Be", "quadrupole_coupling_size_MHz": 0.215, "highest_NQR_line_MHz": 0.123}, "Be4": {"Vzz_1e21_V_per_m2": -0.36, "asymmetry": 0.57, "Vzz_axis": "towards a neighbouring Be", "isotope": "9Be", "quadrupole_coupling_size_MHz": 0.463, "highest_NQR_line_MHz": 0.244}}}, "structure": {"origin_choice": 2, "cell": {"a": 11.554}, "sites": [["W", "8a", 0.125, 0.125, 0.125], ["Be", "16c", 0, 0, 0], ["Be", "16d", 0.5, 0.5, 0.5], ["Be", "48f", 0.4904, 0.125, 0.125], ["Be", "96g", 0.0598, 0.0598, 0.3238]], "relaxed_in": "r²SCAN", "starting_structure": "a calculated one from the Materials Project"}, "ground_state": {"method": "r²SCAN", "program": "dft", "energy_above_hull_meV_per_atom": 19, "magnetic_order": "none"}, "notes_on_the_results": {"notes": ["Where the asymmetry is near 1, Vzz's sign and axis say little."]}, "run_times": {"this_property": ["r²SCAN single point with electric field gradients, 2 runs (46 atoms): 5 s (5×5×5 k-mesh) and 7 s (7×7×7 k-mesh) on 16 vCPUs (AMD EPYC)."]}}